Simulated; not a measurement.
{"formula": "Mg2BrCl3", "space_group": "R-3m", "property": "doping limits", "method": {"name": "r²SCAN+rVV10 supercells of the charged native defects, at one k-point, corrected for their size, and set against HSE06's band edges", "program": "VASP 6.6.1, with our DFT code for the band edges and the permittivity, and pydefect 0.10.1 for the correction", "known_error": "Where two crystals' limits differed by 0.75 eV or more, the one with the lower value had reached the higher measured carrier density in 26 of 26 p-type pairs, mostly against three oxides, and 36 of 47 n-type ones, and in wide gaps the limits can be too hopeful by 0.7 eV or more."}, "notes": ["The limits are from vacancies of Mg, Br and Cl; interstitial Mg, Br and Cl; the antisites Cl on Mg, Br on Mg, Mg on Cl and Mg on Br. Net charges are in brackets, with any spin. With its electrons paired, each is taken at its usual charges, or, if it has none, at growing charges of both signs, up to one that is too great for it, and beyond 4 only as far as its ions' full charges lead. Unpaired electrons are tried where one of those states has a level for them. A listed state needn't be the defect's stable one anywhere in the gap, and at a high charge may include carriers that the host traps beside it. The supercell has 48 atoms, and its images lie 10.4 Å apart. There, at one mean-value k-point, away from Γ, VASP relaxed 88 defect structures with PBEsol, and then, with r²SCAN+rVV10, each defect's best at each charge that it held. A relaxation stops, often at its first step in the second functional, once it is predicted to gain under 4 meV more in the first or 8 meV in the second, and that gain is counted. One that runs out of steps may have up to 50 meV left. The size correction (after Kumagai and Oba) uses a static permittivity of 3.5 to 6.3 by axis.", "The remaining notes are on the crystal's structure and ground state.", "The gap of a halide in r²SCAN+rVV10 is typically 25 to 35% too narrow, by our tests."], "values": {"host_band_gap_eV": 6.52, "p_type_limit_above_valence_band_eV": 0.81, "n_type_limit_below_conduction_band_eV": 0.89, "growth_for_these_limits": "the best for each doping"}, "structure": {"cell": {"a": 7.346, "c": 18.01}, "sites": [["Mg", "3a", 0, 0, 0], ["Mg", "9e", 0.5, 0, 0], ["Br", "6c", 0, 0, 0.2459], ["Cl", "18h", 0.1657, 0.8343, 0.5921]], "relaxed_in": "r²SCAN+rVV10", "starting_structure": "a calculated one from the Alexandria database"}, "ground_state": {"method": "r²SCAN+rVV10", "program": "our DFT code", "energy_above_hull_meV_per_atom": 5, "magnetic_order": "none"}, "notes_on_the_results": {"notes": ["A limit is the Fermi level at which the first of these native defects costs nothing, and says nothing of whether a dopant dissolves or is shallow. The growth may be as rich in Br and Cl as the element is at 0 K, and isn't limited by the hot gas.", "Aligned by the mean electrostatic potential, HSE06's valence-band top lies 0.54 eV below r²SCAN+rVV10's, and its conduction-band bottom 0.04 eV above r²SCAN+rVV10's, whose gap is 5.94 eV with the supercell's settings. The chemical potentials are bounded by the crystal's competing phases, calculated in our DFT code with r²SCAN+rVV10 at 0 K. Any lower form of its own formula is ignored. These energies put the crystal 5 meV per atom above its competing phases of other formulas, which is within the functional's error, so it is taken as level with them, which narrows the chemical potentials' range or fixes them.", "p-type limit: 0.81 eV, counted from the valence-band top into the gap. With the Fermi level there, interstitial Mg (2+) costs nothing. This is with chemical potentials, counted from the elements at 0 K, of −5.13 eV for Mg, 0.00 eV for Br and −0.78 eV for Cl, in equilibrium with elemental Br, solid MgBr₂ from the Materials Project and solid MgCl₂ from the Materials Project.", "In that growth, with the Fermi level at the valence-band top, the formation energies, in the order in which the donors would pin it, are −1.62 eV for interstitial Mg (2+), −0.32 eV for the Cl vacancy (+), −0.20 eV for the Br vacancy (+), −0.18 eV for Mg on Cl (3+), 0.00 eV for Mg on Br (3+), 0.38 eV for interstitial Br (+), 1.41 eV for Br on Mg (2+, spin 1/2), 0.75 eV for interstitial Cl (+), 2.49 eV for Br on Mg (3+), 2.49 eV for Mg on Cl (2+, spin 1/2), 2.53 eV for Mg on Br (2+, spin 1/2), 1.42 eV for Br on Mg (+), 2.59 eV for Cl on Mg (+), 3.42 eV for interstitial Mg (+, spin 1/2), 5.22 eV for Mg on Cl (+) and 5.27 eV for Mg on Br (+). Where a defect costs more at a greater charge, by these energies it never takes that charge with the Fermi level in the gap. For a lower form of Mg on Br (3+) there is only a rough estimate from PBEsol, by which it would pin the Fermi level later. Interstitial Mg (2+) has 6 Cl at 2.52 Å.", "n-type limit: 0.89 eV, counted from the conduction-band bottom into the gap. With the Fermi level there, the Mg vacancy (2−) costs nothing. This is with chemical potentials, counted from the elements at 0 K, of 0.00 eV for Mg, −2.57 eV for Br and −3.34 eV for Cl, in equilibrium with elemental Mg, solid MgBr₂ from the Materials Project and solid MgCl₂ from the Materials Project.", "In that growth, with the Fermi level at the conduction-band bottom, the formation energies, in the order in which the acceptors would pin it, are −1.77 eV for the Mg vacancy (2−), −0.01 eV for Cl on Mg (3−), 0.21 eV for Br on Mg (3−), 0.08 eV for the Cl vacancy (−), 0.10 eV for the Br vacancy (−), 0.98 eV for the Cl vacancy (2−, spin 1/2), 3.22 eV for Mg on Br (3−, spin 1), 4.43 eV for Mg on Cl (4−, spin 1/2), 2.42 eV for Mg on Br (2−, spin 1/2), 5.01 eV for Mg on Br (4−, spin 1/2), 1.34 eV for interstitial Cl (−), 4.11 eV for Mg on Cl (3−), 2.93 eV for Br on Mg (2−, spin 1/2), 2.99 eV for Mg on Cl (2−, spin 1/2), 3.01 eV for Cl on Mg (2−, spin 1/2), 1.84 eV for interstitial Br (−), 2.69 eV for Mg on Cl (−), 2.73 eV for Mg on Br (−), 3.07 eV for the Mg vacancy (−, spin 1/2), 5.46 eV for Br on Mg (−) and 5.96 eV for Cl on Mg (−). Where a defect costs more at a greater charge, by these energies it never takes that charge with the Fermi level in the gap. Around the Mg vacancy (2−), its 6 nearest Cl (at first 2.52 Å away) move about 0.2 Å outwards.", "HSE06 often falls short in a gap this wide. DD-RSH-CAM, a hybrid whose exact exchange follows the crystal's screening in r²SCAN, puts the band edges 8.4 eV apart, by our DFT code and without spin–orbit coupling. With its edges in place of HSE06's, the same defects would give a p-type limit of 2.01 eV and an n-type limit of 1.58 eV. In our tests on four oxides and nitrides, published n-type limits lay within about 0.2 eV of DD-RSH-CAM's, and three p-type ones between the two hybrids'.", "Interstitial Br (2+), Cl on Mg (3+) and Cl on Mg (2+) are left out, since each doesn't hold that charge here, and takes electrons from the valence band or from distant atoms. Whether a defect holds a charge was tested only in PBEsol or r²SCAN, so a state that is left out might be held with the Fermi level between r²SCAN's band edge and HSE06's."]}, "run_times": {"this_property": ["Our DFT code, r²SCAN single point, 2 runs (12 atoms): 6 s (3×3×3 k-mesh) and 7 s (5×5×5 k-mesh) on 4 vCPUs.", "Our DFT code, r²SCAN single point with band energies, 3 runs (12 atoms): from 6 s (3×3×3 k-mesh, bands at 3 k-points) to 8 s (4×4×4 k-mesh, bands at 4 k-points) on 4 vCPUs, summing to 22 s.", "Our DFT code, HSE06 single point (12 atoms, 25 k-points): 17 s on 16 vCPUs (Intel Xeon).", "Our DFT code, r²SCAN DFPT Γ-point phonons, permittivity and Born charges with their ground state (12 atoms, 3×3×3 k-mesh, further k-points of its own for the field's response): 21 s on 16 vCPUs (Intel Xeon).", "pydefect, finite-size charge corrections, 126 runs: 1 to 3 s each on 4 vCPUs, summing to 4.3 min.", "Our DFT code, r²SCAN DFPT permittivity and Born charges with their ground state (12 atoms, 3×3×3 k-mesh, further k-points of its own for the field's response): 24 s on 4 vCPUs (Intel Xeon).", "Our DFT code, RPA@r²SCAN dielectric matrix at one q-point with its ground state (12 atoms, 4 k-points, 1,170 empty bands, 150 eV screening cutoff): 26 s on 16 vCPUs (Intel Xeon).", "Our DFT code, DD-RSH-CAM single point (12 atoms, 25 k-points): 38 s on 16 vCPUs (Intel Xeon).", "Its runs, timed or not, include those on the perfect crystal, and any on an element, but not those behind its hull of competing phases."]}}